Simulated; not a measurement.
{"formula": "KY(TeO3)2", "space_group": "Pnma", "property": "relaxed structure and formation energy", "method": {"name": "r²SCAN", "program": "our DFT code", "known_error": "On oxides and halides in our tests, it missed measured formation enthalpies by 0.07 eV per atom and volumes by 1% on average. Its competing phases and elements may have used any of our builds. Put on one zero, their energies agreed within 0.13 meV per atom in nine of ten, but about one magnetic run in fifty ended in another state."}, "notes": ["A learned potential took the relaxation's first steps, and DFT finished it. No distortion of lower symmetry was looked for, except any that an order of spins or orbitals brings, so the crystal may be unstable against one.", "The values with spin–orbit coupling rest on a further run, with no atom moved. All the others leave it out. In our tests on six compounds, our DFT code and VASP differed by 0.01 eV per atom on average in the coupling's effect on the formation energy.", "The hull is built from a list of measured and predicted phases of these elements, in the same method. Most of those were relaxed by a learned potential and then loosely by DFT, which in a few left the potential's cell as it was.", "In our tests the cohesive energies of 22 transition metals missed by 0.4 eV per atom on average, and a compound carries its elements' errors in proportion.", "A label such as Te1 counts that element's sites, in the structure's order.", "The formation energy is relative to bcc K, hcp Y (ferromagnetic in r²SCAN, unlike the real metal; the moments lower that metal by about 40 meV per Y atom), trigonal Te and O₂ molecules.", "Our list of phases has no other structure of this formula, so none was compared.", "The gap in r²SCAN is typically 20 to 30% too narrow, by our tests."], "structure": {"cell": {"a": 13.617, "b": 6.013, "c": 8.601}, "sites": [["K", "4c", 0.1277, 0.25, 0.002], ["Y", "4c", 0.4086, 0.25, 0.7882], ["Te", "4c", 0.1975, 0.25, 0.5055], ["Te", "4c", 0.4205, 0.25, 0.2205], ["O", "4c", 0.3318, 0.25, 0.5534], ["O", "4c", 0.4791, 0.25, 0.0242], ["O", "8d", 0.0099, 0.5135, 0.8065], ["O", "8d", 0.2012, 0.0106, 0.368]], "relaxed_in": "r²SCAN", "before_relaxation": {"source": "a measured one from the Crystallography Open Database", "space_group": "Pnma", "cell": {"a": 13.563, "b": 5.991, "c": 8.56}, "sites": [["K", "4c", 0.1296, 0.25, 0.0043], ["Y", "4c", 0.409, 0.25, 0.7878], ["Te", "4c", 0.197, 0.25, 0.5042], ["Te", "4c", 0.4202, 0.25, 0.2213], ["O", "4c", 0.3311, 0.25, 0.5528], ["O", "4c", 0.4783, 0.25, 0.0248], ["O", "8d", 0.0104, 0.5127, 0.8066], ["O", "8d", 0.2007, 0.0116, 0.3676]]}}, "values": {"formation_energy_eV_per_atom": -2.039, "energy_above_hull_meV_per_atom": 0, "cohesive_energy_eV_per_atom": 4.69, "band_gap_eV": 3.45, "gap_is_direct": true, "least_direct_gap_eV": 3.45, "density_g_per_cm3": 4.52, "volume_Å3_per_atom": 17.61, "magnetic_order": "none", "formation_energy_with_spin_orbit_eV_per_atom": -2.029, "band_gap_with_spin_orbit_eV": 3.44, "least_direct_gap_with_spin_orbit_eV": 3.44, "dimensions_of_bonding": 3, "is_polar": false, "nearest_neighbours_Å": {"Te–O": 1.86, "Y–O": 2.25, "K–O": 2.81}, "neighbours": {"K": "8 O at 2.81 to 3.09 Å [2 more O at 3.60 Å]", "Y": "6 O (3 at 2.25 and 3 at 2.27 Å) [YO₆ octahedron, angles 87 to 94°]", "Te1 and Te2": "3 O at 1.86 to 1.87 Å [TeO₃ trigonal pyramid]", "O1 and O3": "1 Te at 1.86 to 1.87 Å, 1 Y at 2.25 to 2.27 Å and 2 K at 2.81 to 3.09 Å", "O2": "1 Te at 1.87 Å and 1 Y at 2.25 Å", "O4": "1 Te at 1.86 Å, 1 Y at 2.27 Å and 1 K at 3.04 Å"}, "shortest_distances_of_other_pairs_Å": {"K–Y": 3.89}, "lowest_mixture_of_other_formulas": [{"formula": "K2Te2O5", "space_group": "P2_1/c", "share_of_atoms": 0.45, "formation_energy_eV_per_atom": -1.487, "structure_is_from": "the Materials Project"}, {"formula": "Y2TeO6", "space_group": "P2_12_12_1", "share_of_atoms": 0.36, "formation_energy_eV_per_atom": -2.789, "structure_is_from": "the Materials Project"}, {"formula": "Y2Te4O11", "space_group": "C2/c", "share_of_atoms": 0.17, "formation_energy_eV_per_atom": -1.995, "structure_is_from": "the Materials Project"}, {"formula": "Te", "share_of_atoms": 0.02}], "energy_above_that_mixture_meV_per_atom": -27}, "measured": ["Measured at 298 K: a = 13.563 Å, b = 5.991 Å and c = 8.560 Å (Kim et al., Inorganic Chemistry, 2014; COD 4341954). The relaxed volume is 1.2% larger. In the measured cell, the relaxed fractional coordinates put every atom within 0.04 Å of its measured place.", "Measured: volume 17.39 Å³/atom (298 K, diffraction)."], "notes_on_the_results": {"notes": ["Through its 6 O, Y shares corners with 6 Te. Through its 3 O, each Te shares corners with 3 Y. That count leaves out K.", "The relaxed crystal is itself among the listed phases, one from the Materials Project, and the Materials Project or the COD lists a sample in its space group.", "No moments survive from a start with parallel spins.", "The band gap is direct, at Γ."]}, "run_times": {"relaxation_and_ground_state": ["The learned potential PET-MAD, first guess at the structure, which DFT may not use (40 atoms): 13 s on 4 vCPUs (AMD EPYC).", "Our DFT code, r²SCAN single point, 2 runs (40 atoms): 12 s (18 k-points, spin-polarised) and 12 s (60 k-points) on 16 vCPUs (AMD EPYC).", "Our DFT code, r²SCAN single point (40 atoms, 12 k-points): 28 s on 4 vCPUs (AMD EPYC).", "Our DFT code, r²SCAN relaxation (40 atoms, 18 k-points, 7 steps): 14 s on 16 vCPUs (AMD EPYC).", "Our DFT code, r²SCAN single point with band energies, 2 runs (40 atoms, 18 k-points): 11 s (bands at 7 k-points) and 69 s (bands at 80 k-points) on 16 vCPUs.", "Our DFT code, r²SCAN+SOC single point with band energies (40 atoms, 12 k-points, bands at 13 k-points): 49 s on 16 vCPUs (AMD EPYC).", "Together these used 47 vCPU-minutes."]}}